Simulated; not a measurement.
{"what": "The passage of one Ta atom through monolayer 1H-WS₂ with two S vacancies, one in each face and as close as they can be.", "series": ["Metals through monolayer 1H-WS₂ with two S vacancies, one in each face and as close as they can be (the metal changes)", "Ta through openings in monolayer 1H-WS₂ (the opening changes)", "Ta through sheets with two chalcogen vacancies, one in each face and as close as they can be (the sheet changes)"], "method": "Plane-wave PAW DFT in our DFT code, with a smooth cutoff about 330 eV, Gaussian smearing of 0.01 eV, a dipole correction and a search for lower electronic states at each minimum and top. Structures, and every value that names no other method, are from r²SCAN+rVV10 on Γ alone, at its own lattice constant. The values of HSE06+rVV10, rev-vdW-DF2, RPBE are single points at those structures, and not their own minima or saddles. HSE06's rVV10 has our DFT code's own fitted damping. RPBE has no dispersion. Each value under energies includes the change that r²SCAN+rVV10 gave on a Γ-centred 3×3 k-mesh. The periodic cell is neutral, with one guest, and the sheet free-standing, with no substrate, metal film or field. Energies are static, with no zero-point or thermal terms, and with collinear spin and no spin–orbit coupling.", "search": "The learned potential PET-MAD-S 1.6 proposed the structures: it dropped the atom on up to ten spots of each face (or of one, where they're alike) and put it at 16 random places in the sheet, all within 2.4 Å of the defect's middle, and relaxed 9 ways through, of which 3 had their minima relaxed in DFT. The minima and tops given here were then relaxed in r²SCAN+rVV10, with every atom free and the cell fixed, the tops by a climbing elastic band. The atom was also dropped into the widest channel in r²SCAN+rVV10 itself. The path is the lowest over all those hops, which may be joined through copies by symmetry. Hops that looked far lower than the highest weren't climbed. No path was tried on which the atom stays behind in place of one of the sheet's, so a lower route may exist.", "lab_check": "The barriers are unchecked, as we found no measured one for a metal's passage through a known opening. Against related measurements, mostly on supported sheets or bulk crystals, r²SCAN+rVV10 missed two of our marks. Taking a top under the free atom's energy plus 0.3 eV as passable, it gave 4 of 5 reported outcomes (3 of them inferred with DFT's help), but not the only one that was blocked, Au at bilayer silica. For K on graphene it gave a binding 46% (0.46 eV) stronger, and a height just over 7% lower, than those on graphite, against marks of 25% and 7%. It met our marks on 6 bond lengths in graphene's holes (1.2% off on average; 4 are EXAFS fits of N-doped carbon powders) and on adatoms' sites and magnetism (5 of 6 right, but not Co's site).", "known_errors": "The search can miss a lower path or minimum. A second one, with other random starts and twice the effort, moved 5 of 58 random cases' barriers by over 0.1 eV: one down by 0.4 eV (53%), and four up by 8 to 14%. Another learned potential led DFT to a barrier over 0.1 eV lower in 2 of 27 (by 4 to 5%), and to such a deeper minimum in 1 of 28 (by 7% of its binding). Cells about twice as large moved 10 barriers by 0.05 eV on average (1.5% of their mean, but 45% of the smallest), and their binding energies by up to 7%, though the cases that depend most on the k-mesh weren't among them. In 4 cases VASP, on the same structures, differed by up to 0.02 eV in the barrier (at most 8%) and up to 0.13 eV in the binding energy (29% of that one).", "definitions": "A minimum counts if the guest has pulled none of the sheet's atoms from its place and lies within 3.2 Å of the defect's axis, or else only where no other was found. A landing is the lowest such one that an atom dropped from that side relaxed into, which can lie within the sheet, or at which the proposed paths stopped at over 2.1 Å from the middle on that side, if the way from there has the same top. A barrier is the path's top over that landing, so it leaves out the energy to get away again afterwards. The binding energy is the free atom's and the empty sheet's, less that of the deepest minimum that counts, which needn't lie on the path. A height is over the sheet's middle plane, as that lies about the atom. The solid metal is bcc Ta.", "empty_sheet": {"cell": "W27S52", "unstrained_lattice_constant_A": 3.17, "faces_are_alike": true, "widest_straight_channel_radius_to_the_nuclei_A": 1.73, "cell_moment_muB": {"r²SCAN+rVV10": 0.0, "HSE06+rVV10": 0.0, "rev-vdW-DF2": 0.0, "RPBE": 0.0}, "highest_filled_and_lowest_empty_level_from_the_upper_vacuum_eV": {"r²SCAN+rVV10": [-5.91, -4.51], "HSE06+rVV10": [-6.18, -4.34]}, "about": "This is the lowest form that was found from starts near the plain cut. One whose atoms have hopped to other sites could be lower.", "largest_move_as_the_opening_relaxed_A": 0.19}, "free_atom_moment_muB": {"r²SCAN+rVV10": 3.0, "HSE06+rVV10": 3.0, "rev-vdW-DF2": 3.0, "RPBE": 3.0}, "energies": {"barrier_from_above_eV": {"r²SCAN+rVV10": 4.15, "HSE06+rVV10": 4.02, "rev-vdW-DF2": 4.24, "RPBE": 4.5}, "binding_energy_eV": {"r²SCAN+rVV10": 5.85, "HSE06+rVV10": 6.03, "rev-vdW-DF2": 5.79, "RPBE": 4.8}, "top_over_the_free_atom_eV": {"r²SCAN+rVV10": -1.7, "HSE06+rVV10": -2.01, "rev-vdW-DF2": -1.55, "RPBE": -0.3}, "deepest_minimum_over_the_solid_metal_eV": {"r²SCAN+rVV10": 2.46}, "top_over_the_solid_metal_eV": {"r²SCAN+rVV10": 6.61}, "deepest_minimum_over_an_adatom_on_the_perfect_sheet_eV": {"r²SCAN+rVV10": -3.49, "HSE06+rVV10": -3.87, "rev-vdW-DF2": -3.55, "RPBE": -3.26}, "top_over_an_adatom_on_the_perfect_sheet_eV": {"r²SCAN+rVV10": 0.65, "HSE06+rVV10": 0.16, "rev-vdW-DF2": 0.69, "RPBE": 1.25}}, "agreement": {"barrier_from_above": "The 4 functionals span 0.48 eV (12% of r²SCAN+rVV10's value), and agree on the sign.", "binding_energy": "The 4 functionals span 1.23 eV (21% of r²SCAN+rVV10's value), and agree on the sign.", "top_over_the_free_atom": "The 4 functionals span 1.71 eV (101% of r²SCAN+rVV10's value), and agree on the sign."}, "rates": {"about": "log₁₀ of the passages a second of an atom at the upper landing, by Arrhenius's law with an assumed, and not calculated, attempt frequency of 10¹³ per second. It leaves out getting away on the far side, and the atom's leaving by easier ways.", "at_100_C": {"r²SCAN+rVV10": -43.1, "HSE06+rVV10": -41.3, "rev-vdW-DF2": -44.3, "RPBE": -47.8, "spread_in_decades": 6.5}, "at_400_C": {"r²SCAN+rVV10": -18.1, "HSE06+rVV10": -17.1, "rev-vdW-DF2": -18.7, "RPBE": -20.7, "spread_in_decades": 3.6}}, "landing_from_above": {"height_A": 1.79, "nearest_neighbours_A": {"W": [2.52, 2.52, 2.72], "S": [2.65, 2.65]}, "guest_hirshfeld_moment_muB": 0.06, "guest_bader_charge_e": 0.87, "largest_move_of_a_sheet_atom_A": 0.26, "cell_moment_muB": {"r²SCAN+rVV10": 1.0, "HSE06+rVV10": 1.0, "rev-vdW-DF2": 1.0, "RPBE": 1.0}, "highest_filled_and_lowest_empty_level_from_the_upper_vacuum_eV": {"r²SCAN+rVV10": [-4.68, -4.21], "HSE06+rVV10": [-4.94, -4.01]}}, "top_of_the_path": {"height_A": 0.0, "nearest_neighbours_A": {"W": [2.37, 2.48, 2.68, 2.94], "S": [2.65, 2.65]}, "guest_hirshfeld_moment_muB": 0.47, "guest_bader_charge_e": 0.77, "sheet_bonds_opened": ["W–W from 2.84 to 4.81 Å", "W–W from 2.84 to 4.45 Å"], "sheet_bonds_made": ["S–W from 4.14 to 2.56 Å", "S–W from 4.14 to 2.56 Å"], "largest_move_of_a_sheet_atom_A": 1.64, "cell_moment_muB": {"r²SCAN+rVV10": 1.0, "HSE06+rVV10": 1.0, "rev-vdW-DF2": 1.0, "RPBE": 1.0}, "highest_filled_and_lowest_empty_level_from_the_upper_vacuum_eV": {"r²SCAN+rVV10": [-5.35, -4.65], "HSE06+rVV10": [-5.59, -4.42]}, "energy_of_bending_the_sheet_alone_eV": 6.08}, "path": {"about": "From above to below, in r²SCAN+rVV10, without the finer mesh. Energies count from the landing from above, and the images' include the smearing's entropy.", "steps": [{"minimum_eV": 0.0, "height_A": 1.79, "nearest_neighbours_A": {"W": [2.52, 2.52, 2.72], "S": [2.65, 2.65]}}, {"hop": "climbed", "top_eV": 4.07, "images_height_A": [1.79, 1.8, 1.61, 1.29, 0.54, 0.0, -0.93, -1.46, -1.79], "images_eV": [0.0, 0.03, 0.7, 2.61, 3.87, 4.07, 3.35, 1.51, 0.0], "images_cell_moment_muB": [1.0, 1.0, 1.0, 1.0, 1.0, 1.0, 1.0, 1.0, 1.0]}, {"minimum_eV": 0.0, "height_A": -1.79, "nearest_neighbours_A": {"W": [2.52, 2.52, 2.72], "S": [2.65, 2.65]}}], "crosses_this_far_from_the_axis_A": 1.0, "higher_paths_tops_eV": [4.17]}, "structures": {"about": "Cartesian positions in Å, from r²SCAN+rVV10, of the guest and of 24 of the sheet's atoms about its way.", "cell": [[14.265, 8.236, 0.0], [-14.265, 8.236, 0.0], [0.0, 0.0, 17.0]], "empty": ["W 3.12 -1.80 0.00", "W 1.42 0.82 0.00", "S 3.05 0.02 1.56", "S 3.05 0.02 -1.56", "W 4.71 0.92 0.00", "W -1.42 0.82 0.00", "W -3.15 3.62 0.00", "S -1.54 2.64 1.56", "S -1.54 2.64 -1.56", "W 0.00 3.60 0.00", "S 1.54 2.64 1.56", "S 1.54 2.64 -1.56", "S 0.00 5.46 1.56", "S 0.00 5.46 -1.56", "W 3.15 3.62 0.00", "W -3.12 -1.80 0.00", "S -1.51 -2.65 1.56", "S -1.51 -2.65 -1.56", "W 0.00 -1.64 0.00", "S 1.51 -2.65 1.56", "S 1.51 -2.65 -1.56", "W -4.71 0.92 0.00", "S -3.05 0.02 1.56", "S -3.05 0.02 -1.56"], "landing_from_above": ["Ta 0.00 0.49 1.78", "W 3.18 -1.81 -0.01", "W 1.66 0.85 -0.08", "S 3.18 0.01 1.54", "S 3.21 -0.07 -1.66", "W 4.77 0.90 -0.04", "W -1.66 0.85 -0.08", "W -3.16 3.62 0.00", "S -1.55 2.64 1.60", "S -1.56 2.71 -1.59", "W 0.00 3.61 0.00", "S 1.54 2.64 1.60", "S 1.56 2.71 -1.59", "S 0.00 5.45 1.57", "S 0.00 5.47 -1.53", "W 3.16 3.62 0.00", "W -3.18 -1.81 -0.01", "S -1.56 -2.63 1.59", "S -1.54 -2.63 -1.53", "W 0.00 -1.63 0.07", "S 1.56 -2.63 1.59", "S 1.54 -2.63 -1.53", "W -4.77 0.90 -0.04", "S -3.18 0.01 1.54", "S -3.21 -0.07 -1.66"], "top_of_the_path": ["Ta -0.51 0.85 0.00", "W 3.23 -1.84 0.00", "W 1.86 0.87 0.00", "S 3.29 -0.07 1.63", "S 3.29 -0.07 -1.63", "W 4.84 0.85 0.00", "W -2.90 1.51 0.00", "W -3.05 3.99 0.00", "S -1.46 2.74 1.59", "S -1.46 2.74 -1.58", "W 0.11 3.72 0.00", "S 1.66 2.69 1.57", "S 1.66 2.69 -1.57", "S 0.05 5.52 1.58", "S 0.05 5.52 -1.58", "W 3.21 3.64 0.00", "W -3.18 -1.86 0.00", "S -1.51 -2.64 1.55", "S -1.51 -2.64 -1.55", "W 0.11 -1.76 0.00", "S 1.62 -2.68 1.58", "S 1.62 -2.68 -1.58", "W -5.18 0.62 0.00", "S -3.45 -0.11 1.63", "S -3.45 -0.11 -1.63"]}, "run_times": ["relaxation with r²SCAN+rVV10 in our DFT code (3 atoms): 5 s on 8 vCPUs (AMD EPYC).", "starting structures, relaxed by the learned potential PET-MAD-S 1.6 (79 atoms): 45 s on 4 vCPUs (AMD EPYC).", "r²SCAN+rVV10 relaxations in our DFT code, with searches for lower electronic states, 19 runs (79 to 80 atoms): 65 to 401 s each on 16 vCPUs (AMD EPYC, Intel Xeon).", "a search for resting places and paths, by the learned potential PET-MAD-S 1.6 (80 atoms): 1,063 s on 8 vCPUs (Intel Xeon).", "r²SCAN+rVV10 climbing elastic band in our DFT code, with a search for lower electronic states at its top, 3 runs (80 atoms): 865 to 1,414 s each on 16 vCPUs (AMD EPYC, Intel Xeon).", "single points in our DFT code, with searches for lower electronic states, by r²SCAN+rVV10, rev-vdW-DF2, RPBE, 4 runs (1 to 80 atoms): 50 to 1,367 s each on 16 vCPUs (AMD EPYC, Intel Xeon).", "HSE06+rVV10 single point in our DFT code, started from r²SCAN+rVV10's, with searches for lower electronic states, 4 runs (1 to 80 atoms): 14 to 49 s each on one H200.", "single points in our DFT code, with searches for lower electronic states, by r²SCAN+rVV10 (79 atoms): 163 s on 16 vCPUs (AMD EPYC).", "r²SCAN+rVV10 relaxation of the solid metal in our DFT code (1 atoms): 18 s on 8 vCPUs (AMD EPYC)."]}